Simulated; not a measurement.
{"property": "adsorption energy", "adsorbate": "SnMe4", "adsorbate_name": "tetramethyltin", "adsorbate_formula": "C4H12Sn", "surface": "bare Cu(111)", "series": ["Adsorption of compounds of Sn on bare Cu(111), changing the ligands", "Adsorption of the compounds MMe4 on bare Cu(111), changing the central atom M", "Adsorption of SnMe4 on the metals, nitrides and oxides that meet in selective deposition, changing the surface"], "definition": "The energy of the slab with one adsorbate, less those of the relaxed clean slab and the free adsorbate, so that a negative one means binding. It has no zero-point, thermal or spin–orbit term.", "method": "Plane-wave PAW DFT, with a dipole correction and Gaussian smearing of 0.2 eV, extrapolated to none. r²SCAN+rVV10 relaxed the slabs at a cutoff of 570 eV with a shifted 2×2 mesh, and their energies are single points with a shifted 4×4 mesh. rev-vdW-DF2 and vdW-DF2 each relaxed the lowest structure and its references again, with no search of its own (so a looser form may be lower in it) and with the slab scaled to its own lattice, at 510 eV (570 for vdW-DF2). The free adsorbate is in a box, at Γ with 0.01 eV of smearing, relaxed from a conformer that the learned potential OrbMol chose. The DFT code's cutoffs are the middle of a smooth edge, and its single points have its search for lower electronic states. The slab's runs have no spin.", "slab": "The slab was cut from the bulk crystal, with 4 atomic layers. The lowest 2 are held at the bulk's places. Its cell has 64 Cu, and one adsorbate on one side, which is 1.14 per nm².", "search": "The learned potential PET-MAD with D3 and another learned potential proposed poses from 240 starts and 48 further moves. DFT took a few steps in 10 trials, and went on to relax 4. The search was for the whole molecule, and didn't look for its reactions, whose products may lie much lower. Starts were put in contact, so a barrier may lie between the gas and a structure here.", "known_errors": "Against 16 measured energies of NH₃ and small organic molecules on Cu, Ag, Au and Pt, r²SCAN+rVV10 failed our check. It missed them by 0.22 eV on average (31% of their mean), always binding too strongly, and changes between like cases by 0.22 eV (42%). The other methods' errors in the energies were 11% in rev-vdW-DF2, 34% in vdW-DF2 and 55% in RPBE (4 cases). None of those adsorbates had Sn. Against the RPA on its own structures, on Cu, Ru, Mo and TiN, r²SCAN+rVV10 bound molecules more strongly by 0.42 eV on average (44%, in 38 cases), and atoms and radicals by 0.45 eV (12%, in 17). rev-vdW-DF2 did so by 21% and 13%. In 70 random cases, two searches that were at least as thorough as this one differed by over 0.05 eV in five (by up to 1.2 eV, or about 50%), and in a sixth only one of them found a minimum with the molecule whole. So a lower structure is missed in a few per cent or more. In 25 cases, 1.3 to 2 times the area moved the energy by 0.02 eV on average (1%), and 0.19 at most. On ten metallic faces two more held layers moved CO's and O's energies by 0.06 eV on average (2%), and by 0.13 at most.", "adsorption_energy_eV": {"r²SCAN+rVV10": -0.57, "rev-vdW-DF2": -0.4, "vdW-DF2": -0.38}, "agreement": "The 3 functionals agree on the sign. They span 0.19 eV, or 33% of r²SCAN+rVV10's value.", "log10_of_the_desorption_rate_per_s": {"about": "Only an estimate, which takes the binding energy for the barrier. Its prefactor of 1e16 per second is assumed, and could be off by two or three powers of ten. Each 0.1 eV of error in the energy is about another, and r²SCAN+rVV10 mostly binds too strongly, so the true rate is probably higher, and may lie outside the range. A reaction may come first.", "150 °C": {"r²SCAN+rVV10": 9, "range_over_the_functionals": [9, 11]}, "300 °C": {"r²SCAN+rVV10": 11, "range_over_the_functionals": [11, 13]}}, "in_r²SCAN+rVV10": {"geometry": {"about": "A bond here is a distance within 0.4 Å of the sum of two covalent radii, or 0.3 Å with H.", "binding": "No atom of it is within bonding distance of the surface, and it has no ordinary hydrogen bond.", "pair_that_comes_nearest_to_a_bond_ang": {"adsorbate H to surface Cu": 2.62}, "height_of_its_lowest_C_over_the_outermost_Cu_ang": 3.22, "largest_move_in_the_slab_but_for_H_ang": {"Cu": 0.02}, "shortest_distance_to_its_periodic_images_ang": 5.59}, "parts_of_the_energy_eV": {"straining_the_slab": 0.0, "straining_the_adsorbate": 0.06, "between_its_periodic_images_without_the_slab": -0.01, "joining_the_two_in_those_shapes": -0.62}, "rVV10's_term_within_the_whole_eV": -0.44, "bader_charges_e": {"net_on_the_adsorbate's_atoms": -0.05}, "dipole_of_the_free_adsorbate_debye": 0.0, "work_function_clean_and_covered_eV": [4.93, 4.43], "d_band_centre_of_the_clean_site_from_the_fermi_level_eV": {"Cu": -2.6}, "structure": {"about": "In Å, from the slab's nearest atom, with z along the outward normal.", "cell_ang": [[10.07, 0.0, 0.0], [-5.035, 8.721, 0.0], [0.0, 0.0, 27.0]], "adsorbate": ["Sn 1.23 2.18 3.89", "C 0.34 4.03 3.21", "H 0.00 4.63 4.06", "H -0.52 3.82 2.57", "H 1.07 4.61 2.64", "C 3.28 2.03 3.23", "H 3.44 1.09 2.70", "H 3.97 2.08 4.07", "H 3.52 2.86 2.55", "C 1.22 2.18 6.04", "H 1.78 3.03 6.42", "H 0.19 2.24 6.41", "H 1.68 1.26 6.42", "C 0.08 0.48 3.21", "H -0.23 -0.14 4.05", "H -0.81 0.82 2.67", "H 0.68 -0.13 2.53"], "nearest_atoms_of_the_slab": ["Cu 0.00 0.00 0.00", "Cu 3.78 2.18 0.00", "Cu 0.00 4.36 0.00", "Cu 2.52 4.37 -0.02", "Cu -1.26 2.18 -0.02", "Cu 2.52 0.00 -0.02", "Cu -2.52 0.00 -0.01", "Cu 1.26 6.54 -0.01", "Cu -2.52 4.36 -0.01", "Cu 1.26 -2.18 -0.01", "Cu 5.04 0.00 -0.01", "Cu 5.04 4.37 -0.01", "Cu 1.26 2.18 -0.03", "Cu -1.26 -2.18 -0.01", "Cu -1.26 6.54 -0.01", "Cu 6.30 2.18 -0.01"]}}, "as_the_other_functionals_relaxed_it": {"rev-vdW-DF2": {"lattice_longer_by_percent": 1.3, "distance_from_its_H_to_Cu_ang": 2.55}, "vdW-DF2": {"lattice_longer_by_percent": 5.4, "distance_from_its_H_to_Cu_ang": 2.73}}, "orbital_levels_from_the_vacuum_eV": {"about": "An empty level within 1.2 eV of the vacuum is left out.", "r²SCAN+rVV10": {"free_adsorbate": {"highest_filled": -6.68}}}, "runs_below": "They are those on the slab with its adsorbate, and any that ran out of memory. The references' had like inputs, and are left out with their warnings. The first steps were stopped after six on purpose, which the DFT code can call a failure.", "run_times": ["relaxations with a learned potential, and not DFT (81 atoms): 24 s on one shared H100.", "search for poses with the learned potential PET-MAD-S 1.6.0 and D3 (81 atoms): 1,242 s on 16 vCPUs (AMD EPYC).", "r²SCAN+rVV10 first steps from several poses in the DFT code, 3 runs (81 atoms): 666 to 837 s each on 8 vCPUs (AMD EPYC, Intel Xeon).", "r²SCAN+rVV10 relaxation, 2 runs (81 atoms): 117 to 186 s each on 8 vCPUs (AMD EPYC).", "r²SCAN+rVV10 single point, 4 runs (81 atoms): 285 to 459 s each on 16 vCPUs (AMD EPYC, Intel Xeon).", "rev-vdW-DF2 relaxation (81 atoms): 148 s on 8 vCPUs (AMD EPYC).", "rev-vdW-DF2 single point (81 atoms): 66 s on 16 vCPUs (AMD EPYC).", "vdW-DF2 relaxation (81 atoms): 450 s on 8 vCPUs (AMD EPYC).", "vdW-DF2 single point (81 atoms): 143 s on 16 vCPUs (AMD EPYC)."]}